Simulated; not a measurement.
{"formula": "Sc12Co5Ga", "space_group": "Immm", "property": "magnetic ground state among collinear orders", "method": {"name": "r²SCAN", "program": "dft", "known_error": "On metals of V to Ni other than oxides and halides in our tests, it told rightly whether a magnet has a net moment or is an antiferromagnet in 82 of 96, made strong magnets' net moments 14% too large on average, and gave moments to 13 of 22 that have no magnetic order. Its competing phases and elements may have used any of our builds. Put on one zero, their energies agreed within 0.13 meV per atom in nine of ten, but about one magnetic run in fifty ended in another state."}, "notes": ["The moments are spins alone, and a site's is that within a sphere whose radius is about 0.4 of its atom's shortest bond.", "A label such as Sc1 counts that element's sites, in the structure's order.", "r²SCAN puts the magnetic metals Cr, Fe and Co too low in energy beside many of their compounds, so one that has been made can seem unstable, most of all where that element is among its competing phases.", "Plain r²SCAN's moments in the antiferromagnetic metals that we tested were about right where the measured ones are large, but 1 to 2 μB too high where those are about 2 μB or less. Plain r²SCAN also gives moments, small or large, to many metals that have no magnetic order."], "caution": "Some of these results are doubtful; see the notes after them.", "values": {"magnetic_order": "antiferromagnetic", "kind_of_order_is_decided_in_this_method": true, "net_moment_μB_per_formula_unit": 0.0, "site_moments_μB": {"Sc1": [0.18, -0.18], "Sc2": [0.09, -0.09], "Sc3": [0.03, -0.03], "Co1": [1.28, -1.28], "Co2": [0.58, -0.58], "Co3": [0.66, -0.66]}, "list_of_orders": [{"order": "the ground state's order (spins opposed in none of the Co2–Co2 pairs at 2.68 Å, none of the Co1–Co2 pairs at 3.02 Å, none of the Co2–Co3 pairs at 3.72 Å, all of the Co1–Co3 pairs at 4.43 Å and all of the Co2–Co3 pairs at 5.36 Å)", "energy_meV_per_magnetic_atom": -7.7}, {"order": "spins opposed in none of the Co2–Co2 pairs at 2.68 Å, all of the Co1–Co2 pairs at 3.02 Å, all of the Co2–Co3 pairs at 3.72 Å, all of the Co1–Co3 pairs at 4.43 Å and none of the Co2–Co3 pairs at 5.36 Å (0.3 to 1.2 μB on Co)", "energy_meV_per_magnetic_atom": -4.1}, {"order": "spins opposed in all of the Co2–Co2 pairs at 2.68 Å, none of the Co1–Co2 pairs at 3.02 Å, half of the Co2–Co3 pairs at 3.72 Å, all of the Co1–Co3 pairs at 4.43 Å and all of the Co2–Co3 pairs at 5.36 Å (0.4 to 1.2 μB on Co)", "energy_meV_per_magnetic_atom": -2.5}, {"order": "spins opposed in all of the Co1–Co3 pairs at 4.43 Å (0.5 to 1.1 μB on only 3/5 of the Co)", "energy_meV_per_magnetic_atom": 0}]}, "structure": {"cell": {"a": 8.565, "b": 8.803, "c": 9.099}, "sites": [["Sc", "8l", 0, 0.1917, 0.2329], ["Sc", "8m", 0.3053, 0, 0.3252], ["Sc", "8n", 0.2754, 0.18, 0], ["Co", "2a", 0, 0, 0], ["Co", "4g", 0, 0.3464, 0], ["Co", "4j", 0.5, 0, 0.1191], ["Ga", "2c", 0.5, 0.5, 0]], "relaxed_in": "r²SCAN", "starting_structure": "a calculated one from the Alexandria database"}, "ground_state": {"method": "r²SCAN", "program": "dft", "energy_above_hull_meV_per_atom": 20}, "notes_on_the_results": {"notes": ["By their coarse meshes of k-points, the list's energies can be several meV off.", "Spins are parallel out to 3.72 Å, and opposed in all of the Co1–Co3 pairs at 4.42 Å and in all of the Co2–Co3 pairs at 5.37 Å. The spins form alternating (100) layers, 4.3 Å apart.", "This is the lowest state found from 11 collinear starts. The list's distances and energies, per Co, are from rougher runs with fewer k-points, on the structure relaxed from parallel spins. With the two compared states relaxed and with the full k-points, this state lies 9.9 meV per Co below the state that parallel spins led to. Some spins of a parallel start turned over by themselves, so there is no relaxed parallel state to compare with. The list leaves out further states, from +0.8 up."]}}